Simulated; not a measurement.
{"formula": "Ti2CoPt2CuZn2", "space_group": "P-4m2", "property": "Bader charges", "method": {"name": "r²SCAN, with Bader's analysis of the density", "program": "our DFT code", "known_error": "In our tests on over 100 crystals, our DFT code's and VASP's mean charges of an element differed by 0.01 e in the median, and by about 0.3 e at most, in perchlorates, where our DFT code's match a calculation with all the electrons."}, "notes": ["Sites are numbered by element in the order of the structure's list, and are given only where an element's atoms differ by 0.05 e or more.", "A Bader charge is not an oxidation state: in a salt it's usually smaller, and in an alloy it also counts how the atoms share the space.", "Our own script averages the atoms' charges, and gives any maximum of the density on a bond between two like atoms of a non-metal or metalloid to those atoms.", "Electrons between the atoms, as in an electride, count as an atom's unless the density has a maximum there.", "The values leave out spin–orbit coupling.", "The remaining notes are on the crystal's structure and ground state.", "r²SCAN can give a metal moments that are too large, or that the real one lacks, and can choose the wrong order."], "structure": {"cell": {"a": 4.277, "c": 6.096}, "sites": [["Ti", "2g", 0, 0.5, 0.2447], ["Co", "1a", 0, 0, 0], ["Pt", "1b", 0.5, 0.5, 0], ["Pt", "1d", 0, 0, 0.5], ["Cu", "1c", 0.5, 0.5, 0.5], ["Zn", "2g", 0, 0.5, 0.7498]], "relaxed_in": "r²SCAN", "starting_structure": "a calculated one from the Open Quantum Materials Database"}, "values": {"mean_charges_e": {"Ti": 1.52, "Co": -0.19, "Pt": -1.58, "Cu": -0.25, "Zn": 0.28}, "charges_of_unlike_sites_e": {"Pt1": -1.61, "Pt2": -1.56}, "mean_basin_volumes_Å3": {"Ti": 9.3, "Co": 13.3, "Pt": 21.5, "Cu": 13.3, "Zn": 11.6}}, "ground_state": {"method": "r²SCAN", "program": "our DFT code", "energy_above_hull_meV_per_atom": 0, "magnetic_order": "antiferromagnetic"}, "run_times": {"this_property": ["Our DFT code, r²SCAN single point with Bader charges (16 atoms, 384 k-points, spin-polarised): 67 s on 16 vCPUs (AMD EPYC)."]}}